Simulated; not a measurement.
{"formula": "C28H32Cl2MnN8O2", "space_group": "P-1", "property": "band gap and magnetic moments under pressure", "method": {"name": "r²SCAN+rVV10, from cells of slightly less and more volume with the shape and atoms relaxed, at 0 K", "program": "dft", "known_error": "In our tests of r²SCAN on nine mostly stiff crystals without moments, the gap's dE/d ln V was on average 1.0 eV from the measured one and its dE/dP 7 meV per GPa, though a soft crystal's error per GPa can be many times that, and those tests say nothing of a magnet's slopes."}, "notes": ["Its molecules, chains or layers are only weakly bound to one another, so the modulus, and any slope per GPa, is rough.", "The remaining notes are on the crystal's structure and ground state.", "Without a U, the gap in r²SCAN+rVV10 of a compound with moments on an open d shell can be several times too narrow.", "r²SCAN+rVV10 can choose the wrong magnetic order, or give one to a crystal that really has none."], "caution": "The crystal's structure or ground state is in some doubt; see the notes after the results.", "values": {"gap_slope_with_pressure_meV_per_GPa": -149, "gap_slope_with_log_volume_eV": 2.02, "least_direct_gap_slope_with_log_volume_eV": 1.92, "log_moment_slope_with_log_volume": -0.01, "hydrostatic_bulk_modulus_GPa": 13.6}, "structure": {"cell": {"a": 8.609, "b": 9.056, "c": 9.63, "alpha": 91.81, "beta": 71.74, "gamma": 96.16}, "sites": [["N", "2i", 0.0592, 0.7672, 0.9505], ["N", "2i", 0.1158, 0.0559, 0.764], ["N", "2i", 0.1404, 0.1322, 0.5422], ["N", "2i", 0.205, 0.5815, 0.8597], ["H", "2i", -0.043, 0.5366, 0.2447], ["H", "2i", -0.0248, 0.8612, 0.6188], ["H", "2i", 0.0434, 0.7925, 0.2694], ["H", "2i", 0.1432, 0.3041, 0.1275], ["H", "2i", 0.2308, 0.2183, 0.3331], ["H", "2i", 0.1957, 0.7248, 0.4199], ["H", "2i", 0.2842, -0.0073, 0.0974], ["H", "2i", 0.2954, 0.3752, 0.8504], ["H", "2i", 0.2934, 0.7534, 0.9828], ["H", "2i", 0.2881, 0.4796, 0.3534], ["H", "2i", 0.3414, 0.0907, 0.9603], ["H", "2i", 0.3089, 0.9141, 0.7005], ["H", "2i", 0.3353, 0.0045, 0.42], ["H", "2i", 0.4278, 0.5304, 0.8725], ["H", "2i", 0.4433, 0.7329, 0.6377], ["H", "2i", 0.4218, 0.2584, 0.6294], ["Mn", "1a", 0, 0, 0], ["C", "2i", 0.0641, 0.5571, 0.821], ["C", "2i", 0.0583, 0.1418, 0.6864], ["C", "2i", 0.0546, 0.3593, 0.4625], ["C", "2i", 0.0253, 0.3274, 0.1216], ["C", "2i", 0.1135, 0.209, 0.4205], ["C", "2i", 0.1085, 0.6273, 0.4557], ["C", "2i", 0.1615, 0.4878, 0.418], ["C", "2i", 0.1983, 0.709, 0.9369], ["C", "2i", 0.2395, -0.0115, 0.6649], ["C", "2i", 0.2561, 0.0341, 0.5264], ["C", "2i", 0.3409, 0.4894, 0.8146], ["C", "2i", 0.4215, 0.4949, 0.6512], ["C", "2i", 0.4677, 0.6303, 0.5773], ["C", "2i", 0.4542, 0.3642, 0.5725], ["O", "2i", 0.2413, 0.0568, 1.0403], ["Cl", "2i", 0.4176, 0.8522, 0.1817]], "relaxed_in": "r²SCAN+rVV10", "starting_structure": "a measured one from the Crystallography Open Database"}, "ground_state": {"method": "r²SCAN+rVV10", "program": "dft", "energy_above_hull_meV_per_atom": 181, "band_gap_eV": 2.23, "magnetic_order": "ferromagnetic", "kind_of_order_is_decided_in_this_method": false}, "notes_on_the_results": {"notes": ["With 2% less and more volume (steps of 0.02 in ln V), and the shape and atoms relaxed, in the same magnetic order, the pressure changes by +0.30 and −0.24 GPa, which is a bulk modulus of 13.6 GPa. Each 1% of volume changes a by 0.28%, b by 0.42% and c by 0.33%, and the angles too.", "The r²SCAN+rVV10 gap changes by −41 meV when squeezed and by +40 meV when stretched, so dE/d ln V is 2.02 eV and dE/dP is −148.9 meV per GPa.", "The least direct gap changes by −39 meV when squeezed and by +38 meV when stretched, so its dE/d ln V is 1.92 eV and its dE/dP is −141.9 meV per GPa.", "The integral of the spin density's size, which is 0.07 μB per atom, changes by +0.02% when squeezed and by −0.02% when stretched, so d ln m/d ln V is −0.01. The net moment doesn't change.", "The remaining notes are on the crystal's structure and ground state.", "The crystal's relaxation moved far from the starting structure.", "Its volume ends 11% smaller and its cell's c ends 10% shorter than in the measured structure from which it began. The calculation leaves out thermal and zero-point expansion.", "The magnetic order is undecided, since the lowest states are too close to rank with confidence. The spins lie 8.6 Å or more apart and hardly couple, so they would be paramagnetic at all but the lowest temperatures."]}, "run_times": {"this_property": ["r²SCAN+rVV10 relaxation in a fixed cell, 11 runs (73 atoms, 64 k-points, spin-polarised): from 70 s (1 step) to 5.2 min (11 steps) on 16 vCPUs (AMD EPYC), summing to 41 min.", "r²SCAN+rVV10 single point with band energies, 3 runs (73 atoms, 64 k-points, bands at 64 k-points, spin-polarised): 85 s to 1.8 min each on 16 vCPUs (AMD EPYC), summing to 4.8 min.", "Together these used 12 vCPU-hours."]}}